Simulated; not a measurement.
{"step": "CCHCHCHC* → CCHCHCC* + H*", "face": "Ir(211)", "about": "Part of a network of reactions for the thermal atomic layer deposition of Ir on itself. The slab was cut from the crystal at rev-vdW-DF2's lattice (a = 3.859 Å), and is 8.5 Å thick, with its lowest 50% of atoms held. It has (111) terraces three atoms wide, between (100) steps. In rev-vdW-DF2's tests of this slab with Cl, CO and an adatom, a finer k-mesh than the energies' moved an energy of adsorption by up to 0.008 eV (0.4%), a wider cell (where the site was the same) by 0.009 eV (0.5%), and more held layers by 0.02 eV (1.2%), where the percentages are of those energies' mean size.", "method": "Plane-wave PAW DFT in our DFT code. rev-vdW-DF2 made the structures and vibrations, from starts that learned potentials proposed, and r²SCAN+rVV10, optB88-vdW and RPBE are single points on those structures. optB88-vdW is close kin to rev-vdW-DF2, so their agreement shows little, and RPBE has no dispersion, so it binds large fragments too weakly. A star marks what is adsorbed. Each fragment is alone in its cell on a clean face, where a film that grows is crowded and rough. Energies are electronic, with no zero-point energy unless they say so. The slab is Ir72, with its lowest 36 atoms held, in a cell of 1.09 nm² by 25 Å, with a dipole correction. Its k-mesh is 2×2 shifted for structures and 3×3 shifted for energies, which are extrapolated from a Gaussian smearing of 0.2 eV. Each energy had a search for lower electronic states. rev-vdW-DF2's also tested for a magnet, and the other methods have spin only where it found one. Wavenumbers are with the slab held still, so by the reduced mass the stretch of a bond to one of its atoms is too low, by up to about half where that atom is much the lighter. Reactants and products are each at their lowest found, and apart, from runs that aren't among those timed here. Atoms count as bonded within 1.22 times the sum of their covalent radii plus 0.1 Å, and hollows of different stacking aren't told apart.", "search": "The learned potential PET-MAD began 18 scans and 40 guesses with the bonds half made, and refined the lowest, which it also tried at 24 other places. Another learned potential climbed from 32 copies of the lowest tops. DFT tried 2 of the lowest paths, and a lower one may exist. Moves between sites and conformers are taken to be faster than the step. One calculator jumped between all these structures, which is the likely cause of any warning on its trajectory's energy.", "known_errors": ["Against 15 barriers of small molecules on Ru, Rh, Ir and NiAl, derived from measurements (three are those of functionals that match molecular beams, one of them RPBE), the mean absolute error was 0.41 eV (46% of the mean size) in rev-vdW-DF2, 0.50 (55%) in r²SCAN+rVV10, 0.35 (39%) in optB88-vdW and 0.16 (18%) in RPBE. On average rev-vdW-DF2 put the 7 from the gas 0.56 eV (77%) too low, the 5 splittings on the surface 0.29 eV (31%) too low and the 3 recombinations 0.28 eV (22%) too high. In rev-vdW-DF2, 29 differences between them of over 0.2 eV (0.87 on average) were 58% off, and 86% had the right sign. So rev-vdW-DF2 missed our pass mark (0.2 eV and 25%, with differences under 50% off and 85% right in sign). RPBE met it. Trends between faces are barely tested. No measured case had a halogen, a precursor or a large ligand, or was on Mo or a silicide.", "A random 162 steps were searched again on PET-MAD alone, about three times as hard and from another seed. In rev-vdW-DF2 its top was over 0.1 eV lower (about 14% of a typical barrier) in 24, and that much higher in 11. Only 10 of the lower ones were converged saddles that lead to the products, and those were at most 0.5 eV lower.", "As a test of the program alone, VASP made r²SCAN+rVV10 single points on the same structures for 1099 steps of smaller fragments without spin. Its barriers differed from our DFT code's by a mean 0.004 eV (0.6% of their mean size), and by at most 0.03."], "outcome": "The top is a saddle that was converged on DFT's forces, with a negative curvature along its mode. DFT relaxations from its two sides gave the structures before and after it. Those could stop at 0.05 eV/Å, so either may be a shelf and no true minimum.", "top_above_the_reactants_eV": {"rev-vdW-DF2": 0.83, "r²SCAN+rVV10": 0.75, "optB88-vdW": 0.96, "RPBE": 0.91, "range": "0.21 eV, 24% of their mean size (0.21 eV without RPBE)"}, "reaction_energy_eV": {"rev-vdW-DF2": -0.01, "r²SCAN+rVV10": -0.2, "optB88-vdW": 0.1, "RPBE": -0.12, "range": "0.30 eV, 279% of their mean size (0.30 eV without RPBE)", "signs": "differ"}, "rates": {"about": "By transition-state theory, at kT/h over the highest in free energy of the top and the two sides, with no tunnelling, diffusion or count of equivalent paths. Where two fragments meet, a constant is per site, and is to be multiplied by both coverages. The adsorbate's atoms vibrate harmonically on a rigid slab, with imaginary modes and those under 50 cm⁻¹ raised to that, which understates the entropy of what is loosely bound.", "°C": [200, 300, 400], "forward": {"rev-vdW-DF2_zero_point_change_to_the_top_eV": -0.17, "rev-vdW-DF2_prefactor_over_the_top_at_300_°C_per_s": "1.1e+13", "log10_rate_constant_per_s": {"rev-vdW-DF2": [5.9, 7.2, 8.1], "r²SCAN+rVV10": [6.8, 7.9, 8.7], "optB88-vdW": [4.4, 6.0, 7.1], "RPBE": [5.0, 6.5, 7.5], "range": [2.4, 1.9, 1.6], "range_without_RPBE": [2.4, 1.9, 1.6]}}, "backward": {"rev-vdW-DF2_zero_point_change_to_the_top_eV": -0.05, "rev-vdW-DF2_prefactor_over_the_top_at_300_°C_per_s": "1.3e+13", "log10_rate_constant_per_s": {"rev-vdW-DF2": [4.6, 6.1, 7.2], "r²SCAN+rVV10": [3.4, 5.2, 6.4], "optB88-vdW": [4.3, 5.9, 7.0], "RPBE": [2.5, 4.4, 5.8], "range": [2.1, 1.7, 1.4], "range_without_RPBE": [1.2, 0.9, 0.8]}}}, "in_rev-vdW-DF2": {"apart": {"CCHCHCHC*": "C to 3 Ir (×2); C to 1 Ir (×2)", "CCHCHCC*": "C to 3 Ir (×2); C to 2 Ir; C to 1 Ir (×2)", "H*": "H to 2 Ir"}, "along_the_path": {"before": {"eV_against_the_top_on_the_structures_mesh": -0.8, "parting_C6–H7_Å": 1.1, "bonded": "C to 3 Ir (×2); C to 1 Ir (×2)"}, "top": {"eV_against_the_top_on_the_structures_mesh": 0.0, "parting_C6–H7_Å": 1.61, "bonded": "C to 3 Ir (×2); C to 1 Ir; C to 2 Ir; H to 1 Ir"}, "after": {"eV_against_the_top_on_the_structures_mesh": -0.74, "parting_C6–H7_Å": 3.02, "bonded": "C to 3 Ir (×2); C to 1 Ir; C to 2 Ir; H to 2 Ir"}}, "at_the_top": {"bonds_to_the_slab_Å": {"C1–Ir(s)": [2.04, 2.04, 2.06], "C4–Ir(s)": [2.13], "C6–Ir(s)": [2.18, 2.23], "H7–Ir(s)": [1.68], "C8–Ir(s)": [2.01, 2.01, 2.08]}, "own_bonds_Å": {"C1–C2": 1.45, "C2–H3": 1.1, "C2–C4": 1.46, "C4–H5": 1.09, "C4–C6": 1.46, "C6–C8": 1.44}, "bader_charge_e": -0.82, "bader_charges_e": {"C1": -0.34, "C2": -0.06, "H3": 0.08, "C4": -0.07, "H5": 0.08, "C6": -0.16, "H7": 0.0, "C8": -0.35}, "work_function_eV": {"clean": 5.53, "with_it": 4.96}, "d_band_centre_of_the_bonded_atoms_when_clean_eV": -2.15, "largest_move_of_a_slab_atom_Å": 0.21, "wavenumbers_cm-1": "949i 220 238 357 409 427 448 460 483 526 547 609 725 768 850 925 1016 1129 1249 1258 1319 1804 3028 3074", "structure_Å": "C1 0.00 0.00 0.16; C2 -0.64 -0.51 1.35; H3 -0.02 -1.00 2.11; C4 -2.01 -0.15 1.74; H5 -2.37 -0.48 2.71; C6 -2.78 0.80 0.94; H7 -4.18 1.26 1.60; C8 -2.20 1.78 0.06; Ir(s) -1.25 0.60 -1.37; Ir(s) 0.88 -1.13 -1.30; Ir(s) 1.23 1.46 -0.56; Ir(s) -2.78 -1.25 0.07; Ir(s) -4.82 0.67 0.17; Ir(s) -3.44 2.39 -1.39; Ir(s) -0.96 3.23 -0.55"}}, "run_times": ["a search for a fragment's poses with the learned potential PET-MAD (80 atoms): 399 s on 16 vCPUs (AMD EPYC).", "a search for a step's saddles with the learned potential PET-MAD (80 atoms): 449 s on 16 vCPUs (AMD EPYC).", "rev-vdW-DF2 search for a saddle and its ends in our DFT code, with the learned potential PET-MAD choosing the steps (80 atoms): 913 s on 16 vCPUs (AMD EPYC).", "rev-vdW-DF2 relaxation of a slab in our DFT code (72 atoms): 37 s on 16 vCPUs (AMD EPYC).", "rev-vdW-DF2 single point on a slab in our DFT code, with a search for lower electronic states, 3 runs (72 to 80 atoms): 23 to 321 s each on 16 vCPUs (AMD EPYC).", "r²SCAN+rVV10 single point on a slab in our DFT code, with a search for lower electronic states, 2 runs (72 to 80 atoms): 120 to 477 s each on 16 vCPUs (AMD EPYC, Intel Xeon).", "optB88-vdW single point on a slab in our DFT code, with a search for lower electronic states, 2 runs (72 to 80 atoms): 48 to 106 s each on 16 vCPUs (AMD EPYC, Intel Xeon).", "RPBE single point on a slab in our DFT code, with a search for lower electronic states, 2 runs (72 to 80 atoms): 37 to 173 s each on 16 vCPUs (AMD EPYC, Intel Xeon).", "searches for saddles and their ends with a learned potential, and not DFT (80 atoms): 29 s on one shared H100.", "rev-vdW-DF2 force constants of an adsorbate by finite differences in our DFT code, 2 runs (80 atoms): 386 to 418 s each on 16 vCPUs (AMD EPYC)."]}